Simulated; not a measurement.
{"formula": "(C6H10N2)Br2", "space_group": "P-1", "property": "refractive index and optical absorption", "method": {"name": "r²SCAN+rVV10 by independent particles, moved to HSE06's gap, without excitons, local fields, phonons or spin–orbit coupling", "program": "dft", "known_error": "In our tests on three crystals of molecules or rare-gas atoms the refractive index was 6 to 9% too high, partly because their relaxed cells are denser than the measured ones."}, "notes": ["Local fields, which are strong in a molecule or a molecular ion, would lower the index most along its bonds, and can halve the birefringence.", "The onsets rest on HSE06's gap, which is too narrow in such crystals, and leave out excitons, which lower a real edge and so take back much of that error, or reverse it. In our two tests, that gap lay 0.3 and 0.4 eV above the measured edge of absorption.", "Coordinates of k are in the reciprocal axes of the conventional cell.", "The remaining notes are on the crystal's structure and ground state.", "In a crystal of molecules, the gap in r²SCAN+rVV10 was typically 35 to 45% narrower than by G₀W₀ in our tests."], "caution": "Some of these results are doubtful; see the notes after them.", "structure": {"cell": {"a": 4.445, "b": 6.086, "c": 8.5, "alpha": 103.7, "beta": 103.68, "gamma": 101.77}, "sites": [["C", "2i", 0.057, 0.2201, 0.1157], ["C", "2i", 0.177, 0.8447, 0.0403], ["C", "2i", 0.2296, 0.0639, 0.1535], ["H", "2i", 0.1042, 0.391, 0.2065], ["H", "2i", 0.3161, 0.7261, 0.0731], ["H", "2i", 0.3693, 0.1653, 0.4173], ["H", "2i", 0.3664, 0.7023, 0.6619], ["H", "2i", 0.4017, 0.9882, 0.6689], ["N", "2i", 0.4728, 0.136, 0.3182], ["Br", "2i", 0.1919, 0.3063, 0.6393]], "relaxed_in": "r²SCAN+rVV10", "starting_structure": "a measured one from the Crystallography Open Database"}, "values": {"refractive_index_at_long_wavelengths": 1.8, "electronic_permittivity": 3.25, "refractive_index_at_589_nm": 1.84, "refractive_index_at_589_nm_by_polarisation": {"at 39° from a": 1.67, "at 53° from a": 1.9, "at 42° from b": 1.94}, "birefringence_at_long_wavelengths": 0.242, "birefringence_at_589_nm": 0.268, "abbe_number": 28, "onset_of_direct_absorption_at_1_per_μm_eV": 4.9, "onset_above_band_gap_eV": 0.17, "onset_of_direct_absorption_at_10_per_μm_eV": 4.95, "direct_absorption_at_589_nm_per_μm": 0, "efficiency_of_an_ideal_solar_cell_0.5_μm_thick_by_direct_absorption_percent": 0.0}, "ground_state": {"method": "r²SCAN+rVV10", "program": "dft", "energy_above_hull_meV_per_atom": 145, "magnetic_order": "none"}, "notes_on_the_results": {"notes": ["Every transition is moved up by 0.81 eV, which makes the least direct gap 4.86 eV, as in HSE06. The band gap in HSE06 is 4.73 eV, and without phonons nothing is absorbed between the two.", "The transition across r²SCAN+rVV10's least direct gap, at a point near k = (0.02, 0.43, −0.47), is weak: its Kane energy 2|p|²/m is 0.02 eV, as a mean over polarisations. The first transition at that point whose mean Kane energy is 1 eV or more lies 1.17 eV higher. But absorption is strong just above that gap, so the transition across the least direct gap doesn't describe the edge.", "The polarisations' onsets lie close together: their spread, from where one reaches 1 per μm to where all do, is 0.05 eV.", "Up to 12 eV, the mean ε₂, smoothed by 0.1 eV, has peaks of 2.5 at 5.2 eV, 4.5 at 6.2 eV and 3.6 at 9.0 eV.", "Spin–orbit coupling, which is left out, narrows the band gap by 0.05 eV, and may move the onsets by as much.", "The remaining notes are on the crystal's structure and ground state.", "An estimate puts this formula's other structure higher. It rests on a stored DFT result in the DFT code's r²SCAN+D4, shifted by a fit to the scale of the DFT code's r²SCAN+rVV10. Only the shift depends on a structure that a learned potential relaxed."]}, "run_times": {"this_property": ["HSE06 single point with band energies (20 atoms, 30 k-points, bands at 10 k-points): 15 s on 16 vCPUs (AMD EPYC).", "r²SCAN+rVV10 single point with independent-particle optics (20 atoms, 84 k-points, 80 bands, k·p interpolation between the k-points): 16 s on 16 vCPUs (AMD EPYC).", "r²SCAN+rVV10 single point with independent-particle optics (20 atoms, 84 k-points, 1 k-point for the optics, 32 empty bands): 11 s on 16 vCPUs (AMD EPYC).", "Together these used 11 vCPU-minutes."]}}